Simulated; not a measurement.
{"formula": "YPd3", "space_group": "Pm-3m", "property": "relaxed structure and ground state", "method": {"name": "vdW-DF2", "program": "VASP 6.6.1", "in_general": "The crystal is relaxed with density functional theory in VASP, a plane-wave PAW code, using vdW-DF2, a nonlocal van der Waals functional, with spin. DFT starts from a learned potential's guess (PET-MAD or PET-OMat) where that lies near the starting structure, and from the starting structure too where the guess goes far. A few collinear magnetic orders are tried wherever a moment survives, and the relaxation keeps the starting symmetry unless such an order lowers it. All this is at 0 K, for perfectly ordered crystals, without zero-point energy, spin–orbit coupling or a Hubbard U. VASP gives the energies, forces and stresses, and our own optimiser moves the atoms and the cell, with the stress corrected for the finite cutoff."}, "structure": {"cell": {"a": 4.255}, "sites": [["Y", "1a", 0, 0, 0], ["Pd", "3c", 0, 0.5, 0.5]], "relaxed_in": "vdW-DF2", "starting_structure": "a measured one from the Crystallography Open Database", "before_relaxation": {"space_group": "Pm-3m", "cell": {"a": 4.068}, "sites": [["Y", "1a", 0, 0, 0], ["Pd", "3c", 0, 0.5, 0.5]]}}, "values": {"volume_Å3_per_atom": 19.25, "density_g_per_cm3": 8.8, "formation_energy_eV_per_atom": -0.92, "band_gap_eV": 0.0, "magnetic_order": "none"}, "measured": ["Measured at an unlisted temperature: a = 4.068 Å (Loebich and Raub, Journal of the Less-Common Metals 30, 47, 1973; COD 1522384). The relaxed volume is 14.4% larger."], "notes_on_the_results": {"notes": ["Relaxed YPd₃: space group Pm-3m, 4 atoms in the primitive cell, 19.25 Å³ per atom, 8.80 g/cm³", "Neighbours: Y has 12 Pd at 3.01 Å [cuboctahedron]. Pd has 4 Y at 3.01 Å and 8 Pd at 3.01 Å [cuboctahedron].", "Formation energy: −0.920 eV per atom, from hcp Y (space group P6_3/mmc) and fcc Pd (space group Fm-3m, ferromagnetic in vdW-DF2, unlike the real metal).", "Magnetism: no moments. No lower state came from starting with parallel spins.", "Band gap (vdW-DF2): none, so it is a metal. The density of states at the Fermi level, averaged over about 0.1 eV, is 0.31 per eV per atom."]}, "run_times": {"this_calculation": ["VASP, vdW-DF2 single point, 3 runs (4 atoms, light settings): from 27 s (54 k-points, spin-polarised) to 2.6 min (500 k-points) on 16 vCPUs, summing to 3.9 min.", "The learned potential PET-OMat, finite-difference Hessian to precondition DFT's relaxation, 2 runs (4 atoms): 7 to 8 s each on 4 vCPUs (AMD EPYC).", "VASP, vdW-DF2 relaxation, 2 runs (4 atoms, 3 steps): 70 s (256 k-points) and 1.9 min (1,458 k-points) on 16 vCPUs (AMD EPYC).", "VASP, vdW-DF2 single point with band energies (4 atoms, 9×9×9 k-mesh, bands at 68 k-points): 43 s on 16 vCPUs (AMD EPYC).", "Together these used 2.1 vCPU-hours."]}}